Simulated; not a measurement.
{"formula": "Ti3SnH", "space_group": "Pm-3m", "property": "altermagnetism and spin splitting", "method": {"name": "r²SCAN", "program": "dft", "known_error": "Its classing of a given order agreed with a second analysis for all 137 antiferromagnets in our tests, so it is as sure as the calculated order and structure."}, "notes": ["In the calculated order, spins are opposed in half of the Ti–Ti pairs at 2.95 Å and in all at 4.17 Å. The real crystal's pattern can be another.", "The values leave out spin–orbit coupling."], "caution": "The crystal's structure or ground state is in some doubt; see the notes after the results.", "structure": {"cell": {"a": 4.167}, "sites": [["Ti", "3c", 0, 0.5, 0.5], ["Sn", "1a", 0, 0, 0], ["H", "1b", 0.5, 0.5, 0.5]], "relaxed_in": "r²SCAN", "starting_structure": "a calculated one from the Materials Project"}, "values": {"is_altermagnet": false, "largest_spin_moment_within_a_sphere_μB": 0.26}, "ground_state": {"method": "r²SCAN", "program": "dft", "energy_above_hull_meV_per_atom": 0, "magnetic_order": "antiferromagnetic", "kind_of_order_is_decided_in_this_method": false}, "notes_on_the_results": {"notes": ["It isn't an altermagnet, since a translation takes one spin's atoms to the other's, which makes the two spins' bands the same at every k-point. None of the orders that were searched is one.", "The remaining notes are on the crystal's structure and ground state.", "The magnetic order is undecided, since the lowest states are too close to rank with confidence. DFT often gives a metal weak moments that the real one lacks, so this one's may not be real.", "In its magnetic order, a distortion strains the crystal by up to 0.4%, which is averaged out in the structure that is given."]}}